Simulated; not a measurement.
{"formula": "BaSi2P2", "space_group": "P4_2mc", "property": "point defect", "of": {"defect": "S on P's site"}, "method": {"name": "DD-RSH-CAM supercell at one k-point, with the atoms held where r²SCAN left them after a search in PBEsol, and corrected for its size", "program": "VASP 6.6.1, with our DFT code for the band gap and the permittivities, and pydefect 0.10.1 for the correction", "known_error": "Seventeen donors' levels were 0.19 eV from measured ones on average, but the six deeper than 0.1 eV were 0.4 off and the worst 1.7."}, "notes": ["Charges from +1 to −1 were calculated, in a supercell of 60 atoms whose images lie 10.6 Å apart. There, at one mean-value k-point, away from Γ, VASP relaxed twelve defect structures with PBEsol, and then, with r²SCAN, the best at each charge that the defect held. A relaxation stops, often at its first step in the second functional, once it is predicted to gain under 4 meV more in the first or 8 meV in the second, and that gain is counted. One that runs out of steps may have up to 50 meV left. The size correction (after Kumagai and Oba) uses a static permittivity of 14.7 to 16.7 by axis.", "Only the nearest neighbours are listed, so longer bonds may be left out."], "caution": "Some of these results are doubtful; see the notes after them.", "values": {"host_band_gap_eV": 1.32, "stable_charges": [1, -1], "further_charges_may_be_stable": true, "transition_levels": [{"charges": "+1/-1", "above_valence_band_eV": 1.28, "below_conduction_band_eV": 0.04}]}, "structure": {"cell": {"a": 7.509, "c": 8.347}, "sites": [["Ba", "2a", 0, 0, 0], ["Ba", "2c", 0, 0.5, 0.0302], ["Si", "4e", 0.1671, 0.5, 0.6136], ["Si", "4e", 0.3347, 0.5, 0.3704], ["P", "8f", 0.2382, 0.257, 0.7578]], "relaxed_in": "r²SCAN", "starting_structure": "a guess, made by putting other elements into another crystal's structure, and relaxing or resizing it with learned potentials"}, "ground_state": {"method": "r²SCAN", "program": "our DFT code", "energy_above_hull_meV_per_atom": 0, "magnetic_order": "none"}, "notes_on_the_results": {"notes": ["VASP then ran DD-RSH-CAM on two of the defect's structures and on the perfect cell, with the atoms held. Those are the states that were stable in r²SCAN or might become so, and the hybrid hasn't tested any other charge. The valence-band top is the perfect cell's highest level, moved by r²SCAN's step from its k-point to the true top, and the gap of 1.3 eV is DD-RSH-CAM's by our DFT code. DD-RSH-CAM's share of exact exchange falls from 100% at short range to 10% at long range, which is the inverse of the crystal's electronic permittivity, and is half way between at 0.4 Å.", "As the Fermi level rises through the gap, the defect's charge goes from +1 to −1. (+1/−1) lies 1.28 eV above the valence-band top and 0.04 eV below the conduction-band bottom. It takes more than one electron at once, but there the charge 0 lies 0.00 eV higher by a hydrogen-like estimate, so near that a negative U isn't shown.", "Counting from the valence-band top, the study from r²SCAN's energies, in HSE06's gap of 1.3 eV, has (+1/−1) at 1.25 eV. That puts (+1/−1) 0.09 eV below HSE06's conduction-band bottom. Not all of that study's levels are settled.", "At a charge of +1, it has 2 Si at 2.25 Å, where P had 2 Si at 2.25 Å. At a charge of −1, it has 1 Si at 2.16 Å, where P had 2 Si at 2.25 Å (of which 1 Si is now 3.47 Å away), and lies 0.3 Å off the site, and one Si atom has moved 0.9 Å away from the defect's site.", "The level (+1/−1) lies so near the conduction-band bottom that the charge −1 may not be stable.", "The remaining notes are on the crystal's structure and ground state.", "At its size, the gap in r²SCAN is typically 20 to 40% too narrow, by our tests, and can be under half the real one."]}, "run_times": {"this_property": ["Our DFT code, r²SCAN DFPT permittivity and Born charges with their ground state (20 atoms, 48 k-points, further k-points of its own for the field's response): 55 s on 16 vCPUs (AMD EPYC).", "Our DFT code, RPA@r²SCAN dielectric matrix at one q-point with its ground state (20 atoms, 1 k-point, 1,963 empty bands, 150 eV screening cutoff): 57 s on 16 vCPUs (Intel Xeon).", "Our DFT code, DD-RSH-CAM single point (20 atoms, 32 k-points): 1.8 min on 16 vCPUs (Intel Xeon).", "Our DFT code, DD-RSH-CAM's screened stand-in single point with band energies (20 atoms, 32 k-points, bands at 2 k-points): 2.8 min on 16 vCPUs (Intel Xeon).", "Our DFT code, r²SCAN single point (20 atoms, 3×3×3 k-mesh): 17 s on 4 vCPUs (Intel Xeon).", "Our DFT code, HSE06 single point with band energies (20 atoms, 32 k-points, bands at 2 k-points): 4.5 min on 16 vCPUs (Intel Xeon).", "Our DFT code, r²SCAN single point with band energies (20 atoms, 54 k-points, bands at 4 k-points): 25 s on 4 vCPUs (Intel Xeon).", "Our DFT code, r²SCAN DFPT Γ-point phonons, permittivity and Born charges with their ground state (20 atoms, 48 k-points, further k-points of its own for the field's response): 1.7 min on 16 vCPUs (AMD EPYC).", "pydefect, finite-size charge corrections, 17 runs: 2 to 3 s each on 4 vCPUs, summing to 39 s.", "Its runs, timed or not, include those on the perfect crystal, and the semilocal search for the defect's structures."]}}